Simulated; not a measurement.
{"formula": "Rb2UF6", "space_group": "Cmcm", "property": "magnetic ground state among collinear orders", "method": {"name": "r²SCAN+U (U = 1 eV on uranium)", "program": "dft", "known_error": "On oxides and halides of Ce and uranium we have tested it on only two measured magnets, which are too few to give its error."}, "notes": ["The moments are spins alone, and a site's is that within a sphere whose radius is about 0.4 of its atom's shortest bond.", "The values with spin–orbit coupling rest on a further run, with no atom moved and the spins started along c. All the others leave it out.", "A real form can lie above another if it is made at high pressure or temperature. DFT can also misrank two forms, as r²SCAN puts rutile above anatase, and hcp Co above bcc.", "The moments on uranium are the spins alone, without the orbital moment, which opposes the spin and is usually as large or larger. The real moments on uranium, and their order, may be quite different, or they may vanish.", "In our tests on UO₂, CeO₂ and CeF₃, the gap in r²SCAN+U was about 1 to 3 eV too narrow (against the measured gaps in Chen and Kaltsoyannis, J. Phys. Chem. C 126, 11426, 2022; Lukens et al., Chemical Science, 2023; and Itoh et al., Journal of Luminescence, 2009).", "With spin–orbit coupling a gap in r²SCAN+U is usually too narrow, so it needn't be nearer the real one than the gap without."], "caution": "Some of these results are doubtful; see the notes after them.", "structure": {"cell": {"a": 6.961, "b": 12.165, "c": 7.52}, "sites": [["Rb", "8f", 0, 0.1564, 0.0009], ["U", "4c", 0, 0.4476, 0.25], ["F", "8f", 0, 0.3984, 0.5437], ["F", "8g", 0.1951, 0.2978, 0.25], ["F", "8g", 0.2013, 0.0072, 0.25]], "relaxed_in": "r²SCAN+U (U = 1 eV on uranium)", "starting_structure": "a measured one from the Crystallography Open Database"}, "values": {"magnetic_order": "ferromagnetic", "kind_of_order_is_decided_in_this_method": false, "net_moment_μB_per_formula_unit": 2.0, "magnetisation_T": 0.15, "site_moments_μB": {"U": 1.67}, "with_spin_orbit": {"sizes_of_spin_moments_μB": {"U": 1.58}, "net_spin_moment_μB_per_formula_unit": 1.9}, "without_it_on_the_same_k_points": {"sizes_of_spin_moments_μB": {"U": 1.67}, "net_spin_moment_μB_per_formula_unit": 2.0}, "list_of_orders": [{"order": "spins opposed in none of the U–U pairs at 3.97 Å, all at 6.96 Å and half at 7.01 Å", "energy_meV_per_magnetic_atom": 0.0}, {"order": "parallel spins", "energy_meV_per_magnetic_atom": 0}, {"order": "spins opposed in none of the U–U pairs at 3.97 Å, none at 6.96 Å and all at 7.01 Å", "energy_meV_per_magnetic_atom": 0.0}, {"order": "spins opposed in half of the U–U pairs at 3.97 Å, all at 6.96 Å and half at 7.01 Å", "energy_meV_per_magnetic_atom": 0.2}, {"order": "spins opposed in all of the U–U pairs at 3.97 Å, none at 6.96 Å and all at 7.01 Å", "energy_meV_per_magnetic_atom": 0.5}]}, "ground_state": {"method": "r²SCAN+U", "program": "dft", "energy_above_hull_meV_per_atom": 8}, "notes_on_the_results": {"notes": ["By their coarse meshes of k-points, the list's energies can be several meV off.", "The lowest orders that were compared lie within 1 meV per magnetic atom of each other, so in this method the crystal would order only below about 10 K, if at all, unless other pairs of spins couple more strongly.", "The crystal lies 8 meV per atom above another structure of this formula, one built by analogy with a form of K₂UF₆, in space group Immm.", "The magnetic order is undecided, since the lowest states are too close to rank with confidence. One of them has opposed spins and no net moment, and the values are for another.", "This is the lowest state found from ten collinear starts. The list's distances and energies, per U, are from rougher runs with fewer k-points, on the structure relaxed from parallel spins. With the full k-points, and relaxed only where that promised a gain, the best other state lies within 0.1 meV per U of it. In the rougher runs, an opposed order at +0.6 meV per U has a gap in r²SCAN+U that is 0.07 eV wider than parallel spins'. The list leaves out further states, from +0.2 up.", "An order of the f orbitals shifts atoms by up to 0.02 Å, which is averaged out in the structure that is given.", "The electrons with a U may settle in several states, and this is the lowest that a search found in this cell. The orbitals with a U have less symmetry than the starting structure, and the atoms were free to follow."]}}